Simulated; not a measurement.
{"fragment": "BI3", "formula": "BI3", "face": "Mo(111)", "about": "Part of a network of reactions for the thermal atomic layer deposition of Mo on itself. The slab was cut from the crystal at rev-vdW-DF2's lattice (a = 3.149 Å), and is 9.7 Å thick, with its lowest 50% of atoms held. In rev-vdW-DF2 its surface energy is 8% above that of the lowest face that was tried, (110). In rev-vdW-DF2's tests of this slab with Cl, CO and an adatom, a finer k-mesh than the energies' moved an energy of adsorption by up to 0.03 eV (1.5%), a wider cell (where the site was the same) by 0.010 eV (0.6%), and more held layers by 0.06 eV (3.7%), where the percentages are of those energies' mean size.", "method": "Plane-wave PAW DFT. rev-vdW-DF2 made the structures and vibrations, from starts that learned potentials proposed, and r²SCAN+rVV10, optB88-vdW and RPBE are single points on those structures. optB88-vdW is close kin to rev-vdW-DF2, so their agreement shows little, and RPBE has no dispersion, so it binds large fragments too weakly. A star marks what is adsorbed. Each fragment is alone in its cell on a clean face, where a film that grows is crowded and rough. Energies are electronic, with no zero-point energy unless they say so. The slab is Mo84, with its lowest 42 atoms held, in a cell of 1.20 nm² by 25 Å, with a dipole correction. Its k-mesh is 2×2 shifted for structures and 3×3 shifted for energies, which are extrapolated from a Gaussian smearing of 0.2 eV. Each energy had a search for lower electronic states. rev-vdW-DF2's also tested for a magnet, and the other methods have spin only where it found one. Free molecules and solids were relaxed in rev-vdW-DF2 too, in cells and meshes of their own, and each method has one cutoff for them and the slab. Atoms count as bonded within 1.22 times the sum of their covalent radii plus 0.1 Å, and hollows of different stacking aren't told apart. Wavenumbers are with the slab held still, so by the reduced mass the stretch of a bond to one of its atoms is too low, by up to about half where that atom is much the lighter.", "search": "The learned potential PET-MAD relaxed 112 starts, which were made by docking it at random sites. It then tried 64 changes to the lowest. Another learned potential relaxed 144 more starts. DFT relaxed 1 of the proposed structures.", "known_errors": ["Against 9 binding energies of H, O and small molecules on Ru, Rh and Ir, derived from measurements, the mean absolute error was 0.33 eV (29% of the mean size) in rev-vdW-DF2, 0.49 (43%) in r²SCAN+rVV10, 0.33 (29%) in optB88-vdW and 0.29 (25%) in RPBE. In rev-vdW-DF2, all of them were too strong. RPBE's error is mostly that of NH₃ and two alkanes, which it binds too weakly or not at all. In rev-vdW-DF2, 7 differences between them of over 0.2 eV (0.61 on average) were 25% off, and 100% had the right sign. So rev-vdW-DF2 missed our pass mark (0.2 eV and 25%, with differences under 50% off and 85% right in sign). Trends between faces are barely tested. No measured case had a halogen, a precursor or a large ligand, or was on Mo or a compound.", "A random 75 early fragments were searched again, about three times as hard and from another seed. In rev-vdW-DF2 that found a state over 0.1 eV lower (3% of a mean formation energy) in 6 of them, by at most 0.8 eV. The larger ones among them had had about 50 to 65 starts on PET-MAD, where later ones have 112."], "first_starts_that_became_something_else_on_PET-MAD": {"B* + 3 I*": 105, "BI* + 2 I*": 2}, "adsorption_energy_eV": {"reaction": "BI3(g) → BI3*", "rev-vdW-DF2": -2.43, "r²SCAN+rVV10": -2.9, "optB88-vdW": -2.45, "RPBE": -0.92, "range": "1.98 eV, 91% of their mean size (0.47 eV without RPBE)", "signs": "agree"}, "formation_energy_eV": {"reaction": "3 HI(g) + BH3(g) → BI3* + 3 H2(g)", "rev-vdW-DF2": -4.13, "r²SCAN+rVV10": -4.58, "optB88-vdW": -4.15, "RPBE": -2.39, "range": "2.19 eV, 57% of their mean size (0.45 eV without RPBE)", "signs": "agree"}, "desorption": {"about": "Whole, by detailed balance with an ideal gas, assuming that every collision sticks with no barrier, on 15 sites a nm². It may react sooner. The adsorbate's atoms vibrate harmonically on a rigid slab, with imaginary modes and those under 50 cm⁻¹ raised to that, which understates the entropy of what is loosely bound.", "°C": [200, 300, 400], "rev-vdW-DF2_zero_point_change_on_adsorbing_eV": -0.05, "free_energy_of_adsorption_at_10_Pa_eV": {"rev-vdW-DF2": [-1.26, -1.02, -0.79], "r²SCAN+rVV10": [-1.72, -1.49, -1.26], "optB88-vdW": [-1.28, -1.04, -0.81], "RPBE": [0.25, 0.49, 0.72]}, "log10_rate_constant_per_s": {"rev-vdW-DF2": [-9.8, -5.4, -2.4], "r²SCAN+rVV10": [-14.7, -9.5, -5.9], "optB88-vdW": [-10.0, -5.6, -2.5], "RPBE": [6.3, 7.8, 8.9], "range": [21.0, 17.3, 14.8], "range_without_RPBE": [4.9, 4.1, 3.5]}}, "in_rev-vdW-DF2": {"bonded": "I to 3 Mo (×3)", "bonds_to_the_slab_Å": {"I1–Mo(s)": [2.96, 3.02, 3.03], "I3–Mo(s)": [2.84, 2.94, 3.22], "I4–Mo(s)": [2.84, 2.92, 3.23]}, "own_bonds_Å": {"I1–B2": 2.53, "B2–I3": 2.65, "B2–I4": 2.63}, "bader_charge_e": -0.97, "bader_charges_e": {"I1": -0.34, "B2": 0.07, "I3": -0.35, "I4": -0.35}, "work_function_eV": {"clean": 4.27, "with_it": 4.17}, "d_band_centre_of_the_bonded_atoms_when_clean_eV": -0.14, "largest_move_of_a_slab_atom_Å": 0.11, "wavenumbers_cm-1": "18 31 48 54 57 61 87 103 104 178 192 240", "structure_Å": "I1 0.00 0.00 2.08; B2 -0.75 2.15 3.19; I3 -3.11 2.61 2.07; I4 0.78 3.98 2.07; Mo(s) 0.33 -0.97 -0.70; Mo(s) -2.20 -0.50 0.06; Mo(s) 2.02 0.96 0.06; Mo(s) -3.04 1.96 -0.69; Mo(s) -5.60 2.45 0.04; Mo(s) -1.38 3.94 0.10; Mo(s) 1.16 3.41 -0.69; Mo(s) 2.86 5.37 0.03"}, "run_times": ["a search for a fragment's poses with the learned potential PET-MAD (88 atoms): 576 s on 16 vCPUs (Intel Xeon).", "relaxations with a learned potential, and not DFT (88 atoms): 18 s on one shared H100.", "rev-vdW-DF2 relaxation of a slab, 2 runs (84 to 88 atoms): 71 to 215 s each on 16 vCPUs (AMD EPYC, Intel Xeon).", "rev-vdW-DF2 single point on a slab, with a search for lower electronic states, 3 runs (84 to 88 atoms): 55 to 929 s each on 16 vCPUs (AMD EPYC, Intel Xeon).", "r²SCAN+rVV10 single point on a slab, with a search for lower electronic states, 2 runs (84 to 88 atoms): 183 to 523 s each on 16 vCPUs (AMD EPYC, Intel Xeon).", "optB88-vdW single point on a slab, with a search for lower electronic states, 2 runs (84 to 88 atoms): 81 to 97 s each on 16 vCPUs (AMD EPYC, Intel Xeon).", "RPBE single point on a slab, with a search for lower electronic states, 2 runs (84 to 88 atoms): 86 to 168 s each on 16 vCPUs (AMD EPYC, Intel Xeon).", "rev-vdW-DF2 force constants of an adsorbate by finite differences in the DFT code (88 atoms): 877 s on 16 vCPUs (Intel Xeon)."]}